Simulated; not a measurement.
{"formula": "Cu5ZnO8", "space_group": "F-43m", "property": "effective masses", "method": {"name": "r²SCAN without spin–orbit coupling or phonons, as the bare bands' conductivity masses, averaged over each edge's carriers at 300 K", "program": "The DFT code and BoltzTraP2 26.3.1", "known_error": "We have no test on magnets, whose masses depend strongly on the functional."}, "notes": ["The distance to the next band is the least at one k-point, among the states within 0.1 eV of the edge.", "The masses are averaged over magnetic domains.", "The moments are held in their order, which a real crystal may have lost at 300 K. Another order, even of nearly the same energy, can halve or double a heavy mass.", "The remaining notes are on the crystal's structure and ground state.", "r²SCAN can choose the wrong magnetic order, or give one to a crystal that really has none."], "caution": "Some of these results are doubtful; see the notes after them.", "values": {"electron_mass_mₑ": 2.1, "electron_density_of_states_mass_mₑ": 2.4, "effective_density_of_conduction_states_at_300_K_per_cm3": 9.1e+19, "distance_to_the_next_conduction_band_of_its_spin_eV": 0.43, "hole_mass_mₑ": 2.6, "hole_density_of_states_mass_mₑ": 8.7, "effective_density_of_valence_states_at_300_K_per_cm3": 6.4e+20, "distance_to_the_next_valence_band_of_its_spin_eV": 0.05}, "structure": {"cell": {"a": 8.244}, "sites": [["Cu", "4a", 0, 0, 0], ["Cu", "16e", 0.6246, 0.6246, 0.6246], ["Zn", "4c", 0.25, 0.25, 0.25], ["O", "16e", 0.3858, 0.3858, 0.3858], ["O", "16e", 0.8652, 0.8652, 0.8652]], "relaxed_in": "r²SCAN", "starting_structure": "a calculated one from the Alexandria database"}, "ground_state": {"method": "r²SCAN", "program": "dft", "energy_above_hull_meV_per_atom": 21, "magnetic_order": "antiferromagnetic"}, "notes_on_the_results": {"notes": ["The gap of these bands, 0.27 eV, is well under HSE06's, 2.13, but HSE06 can overstate the gaps of such compounds, so either may be the nearer.", "The real crystal may be a metal, without these band edges.", "The magnetic cell is twice as large as the crystal's primitive cell. That folds the bands, so the next band can be the same one, brought from another wavevector.", "The remaining notes are on the crystal's structure and ground state.", "In its magnetic order, a distortion strains the crystal by up to 2.3% and shifts atoms by up to 0.04 Å, which is averaged out in the structure that is given.", "Without a U, the gap in r²SCAN of a compound with moments on an open d shell can be several times too narrow."]}, "run_times": {"this_property": ["r²SCAN single point with band energies, 7 runs (28 atoms, 150 k-points, spin-polarised): from 31 s (bands at 30 k-points) to 1.8 min (bands at 208 k-points) on 16 vCPUs (AMD EPYC), summing to 10 min.", "BoltzTraP2, band interpolation and Boltzmann transport (28 atoms, 16 bands, 438 irreducible k-points): 4 s on 4 vCPUs (AMD EPYC).", "Together these used 2.7 vCPU-hours."]}}